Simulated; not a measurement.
{"formula": "LiAlMo2O8", "space_group": "P-1", "property": "Seebeck coefficient against doping and temperature", "of": {"carriers": "electrons"}, "method": {"name": "Boltzmann equation at a constant relaxation time, on HSE06's bands with spin–orbit coupling, as our own script fitted them to its levels and r²SCAN's", "program": "The DFT code and BoltzTraP2 26.3.1", "known_error": "In our only tests with gaps over 1 eV in r²SCAN, on three oxides and TiCoSb, whose gaps reach 2.2 eV, it fell short of all 14 measured coefficients, typically by a third."}, "notes": ["BoltzTraP2 interpolated the bands from 110 k-points that symmetry leaves distinct, and misses further points near the edges by about 4 meV.", "Each mass is that of one parabolic band with as many electrons and the same conductivity or Seebeck coefficient.", "The values without an axis are for grains of all orientations side by side. In so low a symmetry the axes are the conductivity's principal ones, which are found anew at each doping and temperature.", "While one sign of carrier conducts, the coefficient depends on how the relaxation time changes with energy, and not on its length. The second set of values has scattering in proportion to the density of states, which in doped crystals missed measurements by more, nearly always falling short, and sometimes had the wrong sign.", "Doping only moves the Fermi level in the static crystal's bands, which is crude at 10²¹ per cm³. Phonon drag and polarons are left out, and whether the crystal can be so doped or so heated isn't calculated.", "The remaining notes are on the crystal's structure and ground state.", "In a wide-gap oxide of Ti, V, Nb, Ta, Mo or W, the gap in r²SCAN is typically 0 to 15% below the measured edge of absorption, by our tests."], "caution": "Some of these results are doubtful; see the notes after them.", "values": {"net_doping_per_cm3": [1e+18, 1e+19, 1e+20, 1e+21], "seebeck_coefficient_microvolt_per_K": {"300 K": [-732, -534, -336, -141], "600 K": [-793, -594, -396, -199], "900 K": [-833, -635, -436, -240]}, "seebeck_coefficient_with_scattering_by_density_of_states_microvolt_per_K": {"300 K": [-688, -490, -293, -110], "600 K": [-773, -575, -377, -184], "900 K": [-820, -622, -424, -228]}, "seebeck_coefficient_by_axis_microvolt_per_K": {"best conducting": {"300 K": [-733, -534, -336, -140], "600 K": [-788, -589, -391, -193], "900 K": [-824, -626, -428, -230]}, "second": {"300 K": [-729, -531, -332, -134], "600 K": [-785, -586, -388, -189], "900 K": [-821, -623, -424, -227]}, "third": {"300 K": [-741, -543, -347, -171], "600 K": [-840, -642, -444, -252], "900 K": [-892, -693, -495, -300]}}, "conductivity_over_relaxation_time_1e18_per_ohm_m_s": {"300 K": [0.0031, 0.031, 0.31, 2.6], "600 K": [0.0019, 0.019, 0.18, 1.6], "900 K": [0.0014, 0.014, 0.14, 1.3]}, "conductivity_over_relaxation_time_by_axis_1e18_per_ohm_m_s": {"best conducting": {"300 K": [0.0056, 0.055, 0.54, 4.6], "600 K": [0.0032, 0.032, 0.32, 2.8], "900 K": [0.0023, 0.023, 0.23, 2.1]}, "second": {"300 K": [0.0031, 0.031, 0.3, 2.5], "600 K": [0.0017, 0.017, 0.17, 1.5], "900 K": [0.0012, 0.012, 0.12, 1.1]}, "third": {"300 K": [0.00082, 0.0082, 0.08, 0.66], "600 K": [0.00062, 0.0062, 0.061, 0.59], "900 K": [0.00059, 0.0059, 0.059, 0.59]}}, "fermi_level_above_the_conduction_band_bottom_eV": {"300 K": [-0.17, -0.11, -0.05, 0.02], "600 K": [-0.39, -0.27, -0.15, -0.03], "900 K": [-0.63, -0.45, -0.27, -0.09]}, "conductivity_mass_in_electron_masses": {"300 K": [9.0, 9.0, 9.1, 11], "600 K": [15, 15, 15, 17], "900 K": [20, 20, 21, 22]}, "seebeck_mass_in_electron_masses": {"300 K": [6.4, 6.4, 6.3, 5.6], "600 K": [5.1, 5.1, 5.0, 4.8], "900 K": [4.6, 4.6, 4.6, 4.5]}, "highest_power_factor_over_relaxation_time_1e10_W_per_m_K2_s": {"300 K": 5.6, "600 K": 6.5, "900 K": 7.4}, "doping_at_that_power_factor_per_cm3": {"300 K": 6e+20, "600 K": 1e+21, "900 K": 1e+21}, "seebeck_coefficient_at_that_power_factor_microvolt_per_K": {"300 K": -189, "600 K": -199, "900 K": -240}, "gap_of_these_bands_eV": 5.14}, "structure": {"cell": {"a": 6.626, "b": 7.024, "c": 7.184, "alpha": 90.93, "beta": 110.7, "gamma": 105.29}, "sites": [["Li", "2i", 0.2311, 0.0535, 0.2438], ["Al", "2i", 0.4089, 0.5995, 0.8243], ["Mo", "2i", 0.1776, 0.5322, 0.2855], ["Mo", "2i", 0.3328, 0.0771, 0.7893], ["O", "2i", 0.0912, 0.9854, 0.8361], ["O", "2i", 0.1202, 0.5536, 0.8433], ["O", "2i", 0.2514, 0.5396, 0.5477], ["O", "2i", 0.2498, 0.0762, 0.5356], ["O", "2i", 0.281, 0.774, 0.24], ["O", "2i", 0.3136, 0.3681, 0.2207], ["O", "2i", 0.4241, 0.3467, 0.8905], ["O", "2i", 0.4752, 0.8762, 0.8458]], "relaxed_in": "r²SCAN", "starting_structure": "a measured one from the Crystallography Open Database"}, "ground_state": {"method": "r²SCAN", "program": "dft", "energy_above_hull_meV_per_atom": 0, "magnetic_order": "none"}, "notes_on_the_results": {"notes": ["The electrons are so heavy that they may hop rather than move in bands, which the calculation assumes.", "The bands are r²SCAN's, corrected by a fit to HSE06's own levels at 40 k-points. Near the edges the fit misses a point that is left out of it by about 3 meV, on average.", "The bands have a gap of 5.14 eV, against a gap of 4.06 eV in r²SCAN with spin–orbit coupling.", "Within 0.3 eV of their bottom, the conduction bands have minima at the zone-boundary point k = (0.5, 0, 0) (one valley), at the zone-boundary point k = (0, 0, 0.5) (one valley, 0.10 eV higher), at the zone-boundary point k = (0.5, −0.5, 0) (one valley, 0.13 eV higher) and at a point near k = (0.4, 0.42, −0.47) (2 valleys, 0.24 eV higher). Here k is in the reciprocal axes of the conventional cell. Valleys with a barrier of under 15 meV between them count as one.", "The highest power factor is sought among the dopings of 10¹⁷ to 10²¹ per cm³ that give the coefficient the carriers' own sign, and leave the Fermi level within 0.5 eV of the gap. At 600 and 900 K it is still rising at one of those limits."]}, "run_times": {"this_property": ["r²SCAN+SOC single point with band energies, 4 runs (24 atoms, 36 k-points): from 19 s (bands at 10 k-points) to 70 s (bands at 76 k-points) on 16 vCPUs (Intel Xeon), summing to 2.9 min.", "Gaussian-process model of a hybrid's correction to the bands, 3 runs: 1 to 2 s each on 4 vCPUs (AMD EPYC), summing to 5 s.", "HSE06+SOC single point with band energies, 3 runs (24 atoms, 18 k-points, light settings): from 1.9 min to 2.3 min (both of those: bands at 9 k-points) on 32 vCPUs (Intel Xeon), summing to 6.1 min.", "BoltzTraP2, band interpolation and Boltzmann transport (24 atoms, 25 bands, 110 irreducible k-points): 6 s on 4 vCPUs (AMD EPYC).", "BoltzTraP2, band interpolation and search for valleys (24 atoms, 25 bands, 110 irreducible k-points): 3 s on 4 vCPUs (AMD EPYC).", "Together these used 4.1 vCPU-hours."]}}